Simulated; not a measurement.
{"formula": "BaSr2F6", "space_group": "I4/mmm", "property": "relaxed structure and formation energy", "method": {"name": "r²SCAN", "program": "dft", "known_error": "On oxides and halides in our tests, it missed measured formation enthalpies by 0.07 eV per atom and volumes by 1% on average. Its competing phases and elements may have used any of our builds. Put on one zero, their energies agreed within 0.13 meV per atom in nine of ten, but about one magnetic run in fifty ended in another state."}, "notes": ["A learned potential took the relaxation's first steps, and DFT finished it. No distortion of lower symmetry was looked for, except any that an order of spins or orbitals brings, so the crystal may be unstable against one.", "The hull is built from a list of measured and predicted phases of these elements, in the same method. Most of those were relaxed by a learned potential and then loosely by DFT, which in a few left the potential's cell as it was.", "A label such as F1 counts that element's sites, in the structure's order.", "The formation energy is relative to bcc Ba, fcc Sr (ferromagnetic in r²SCAN, unlike the real metal; the moments lower that metal by about 8 meV per Sr atom) and F₂ molecules.", "Our list of phases has no other structure of this formula, so none was compared.", "The gap of a halide in r²SCAN is typically 25 to 35% too narrow, by our tests."], "values": {"formation_energy_eV_per_atom": -4.208, "energy_above_hull_meV_per_atom": 14, "cohesive_energy_eV_per_atom": 5.42, "band_gap_eV": 7.26, "gap_is_direct": false, "least_direct_gap_eV": 7.39, "density_g_per_cm3": 4.54, "volume_Å3_per_atom": 17.35, "magnetic_order": "none", "dimensions_of_bonding": 3, "is_polar": false, "nearest_neighbours_Å": {"Sr–F": 2.53, "Ba–F": 2.64}, "neighbours": {"Ba": "8 F at 2.64 Å [BaF₈ cube]", "Sr": "8 F at 2.53 Å [SrF₈ cube]", "F1": "4 Sr at 2.53 Å", "F2": "2 Sr at 2.53 Å and 2 Ba at 2.64 Å"}, "lowest_mixture_of_other_formulas": [{"formula": "SrF2", "space_group": "Fm-3m", "share_of_atoms": 0.667, "formation_energy_eV_per_atom": -4.24, "structure_is_from": "the Materials Project"}, {"formula": "BaF2", "space_group": "Fm-3m", "share_of_atoms": 0.333, "formation_energy_eV_per_atom": -4.183, "structure_is_from": "the Materials Project"}], "energy_above_that_mixture_meV_per_atom": 14}, "structure": {"cell": {"a": 4.177, "c": 17.895}, "sites": [["Ba", "2a", 0, 0, 0], ["Sr", "4e", 0, 0, 0.3295], ["F", "4d", 0, 0.5, 0.25], ["F", "8g", 0, 0.5, 0.0904]], "relaxed_in": "r²SCAN", "before_relaxation": {"source": "a calculated one from the Alexandria database", "space_group": "I4/mmm", "cell": {"a": 4.236, "c": 18.055}, "sites": [["Ba", "2a", 0, 0, 0], ["Sr", "4e", 0, 0, 0.3289], ["F", "4d", 0, 0.5, 0.25], ["F", "8g", 0, 0.5, 0.0901]]}}, "notes_on_the_results": {"notes": ["Through its 8 F, Ba shares edges with 4 Ba and 8 Sr. Through its 8 F, Sr shares edges with 4 Ba and 8 Sr.", "The relaxed crystal is itself among the listed phases, one from Alexandria.", "No moments survive from a start with parallel spins.", "The band gap is indirect, from a point near k = (0.28, 0.28, 0) to Γ. The least direct gap lies at Γ. Here k is in the reciprocal axes of the conventional cell."]}, "run_times": {"relaxation_and_ground_state": ["The learned potential PET-MAD, first guess at the structure, which DFT may not use (9 atoms): 10 s on 4 vCPUs (AMD EPYC).", "r²SCAN single point, 2 runs (9 atoms): 8 s (243 k-points) and 12 s (64 k-points, spin-polarised) on 4 vCPUs (AMD EPYC).", "r²SCAN relaxation (9 atoms, 64 k-points, 4 steps): 7 s on 4 vCPUs (AMD EPYC).", "r²SCAN single point with band energies, 2 runs (9 atoms, 64 k-points): 9 s (bands at 21 k-points) and 10 s (bands at 55 k-points) on 4 vCPUs (AMD EPYC).", "Together these used 3.7 vCPU-minutes."]}}